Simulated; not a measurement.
{"formula": "Cu2HgBr6", "space_group": "C2/c", "property": "magnetic ground state among collinear orders", "method": {"name": "r²SCAN+U+rVV10 (U = 3 eV on Cu)", "program": "dft", "known_error": "It can choose the wrong order, or give one to a crystal that really has none, and on three antiferromagnets of divalent Cu in our tests, r²SCAN with a U made the strongest coupling 1.3 to 1.9 times the measured one. Its competing phases and elements may have used any of our builds. Put on one zero, their energies agreed within 0.13 meV per atom in nine of ten, but about one magnetic run in fifty ended in another state."}, "notes": ["The moments are spins alone, and a site's is that within a sphere whose radius is about 0.4 of its atom's shortest bond.", "A label such as Br1 counts that element's sites, in the structure's order.", "The values with spin–orbit coupling rest on a further run, with no atom moved and the spins started along c. All the others leave it out.", "In our tests on five chlorides and bromides, the gap in r²SCAN with a U was up to 1.5 eV too narrow."], "caution": "Some of these results are doubtful; see the notes after them.", "values": {"magnetic_order": "antiferromagnetic", "kind_of_order_is_decided_in_this_method": true, "net_moment_μB_per_formula_unit": 0.0, "site_moments_μB": {"Cu": [0.46, -0.46], "Br1": [0.08, -0.08], "Br2": [0.08, -0.08]}, "with_spin_orbit": {"sizes_of_spin_moments_μB": {"Cu": 0.46}}, "without_it_on_the_same_k_points": {"sizes_of_spin_moments_μB": {"Cu": 0.46}}, "list_of_orders": [{"order": "the ground state's order (spins opposed in all of the Cu–Cu pairs at 3.71 Å, none at 5.40 Å and all at 5.90 Å)", "energy_meV_per_magnetic_atom": -7.4}, {"order": "spins opposed in all of the Cu–Cu pairs at 3.71 Å, none at 5.40 Å and none at 5.90 Å", "energy_meV_per_magnetic_atom": -6.2}, {"order": "spins opposed in all of the Cu–Cu pairs at 3.71 Å, all at 5.40 Å and all at 5.90 Å", "energy_meV_per_magnetic_atom": -6.2}, {"order": "spins opposed in all of the Cu–Cu pairs at 3.71 Å, all at 5.40 Å and none at 5.90 Å", "energy_meV_per_magnetic_atom": -6.0}, {"order": "parallel spins", "energy_meV_per_magnetic_atom": 0}]}, "structure": {"cell": {"a": 12.394, "b": 14.573, "c": 5.957, "beta": 111.35}, "sites": [["Cu", "8f", 0.2005, 0.0779, 0.1001], ["Hg", "4e", 0, 0.7023, 0.25], ["Br", "8f", 0.1199, 0.415, 0.5705], ["Br", "8f", 0.1404, 0.2297, 0.1543], ["Br", "8f", 0.1362, 0.0712, 0.6731]], "relaxed_in": "r²SCAN+U+rVV10 (U = 3 eV on Cu)", "starting_structure": "a calculated one from the Alexandria database"}, "ground_state": {"method": "r²SCAN+U+rVV10", "program": "dft", "energy_above_hull_meV_per_atom": 76}, "notes_on_the_results": {"notes": ["By their coarse meshes of k-points, the list's energies can be several meV off.", "The crystal's relaxation moved far from the starting structure.", "Spins are opposed in all of the Cu–Cu pairs at 3.75 Å and in half at 5.19 Å. The spins form (110) layers 1.4 to 4.0 Å apart, two up and two down.", "This is the lowest state found from 16 collinear starts. The list's distances and energies, per Cu, are from rougher runs with fewer k-points, on the structure relaxed from parallel spins. With the two compared states relaxed and with the full k-points, this state lies 9.2 meV per Cu below parallel spins. The list leaves out further states, from −3.7 up.", "The electrons with a U may settle in several states, and this is the lowest that a search found in this cell."]}}